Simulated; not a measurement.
{"formula": "La4Pb3", "space_group": "I-43d", "property": "plasma frequency and Fermi velocity", "method": {"name": "r²SCAN", "program": "The DFT code and BoltzTraP2 26.3.1", "known_error": "In our tests on 28 metals, its plasma frequencies missed the measured ones by 13% in the median and were mostly too high, most of all in the magnets Fe and FeSn, at 1.7 and 2.6 times the measured."}, "notes": ["BoltzTraP2 interpolated the bands from 752 irreducible k-points. The sums over the Fermi surface are at 300 K, without spin–orbit coupling. The plasma frequency is Drude's, unscreened. All electrons are taken to have one mean free path λ, which isn't calculated. Correlations that make electrons heavier are left out."], "caution": "Some of these results are doubtful; see the notes after them.", "structure": {"cell": {"a": 9.932}, "sites": [["La", "16c", 0.068, 0.068, 0.068], ["Pb", "12a", 0.375, 0, 0.25]], "relaxed_in": "r²SCAN", "starting_structure": "a measured one from the Crystallography Open Database"}, "values": {"plasma_frequency_eV": 0.52, "rms_fermi_velocity_1e5_m_per_s": 3.17, "resistivity_times_mean_free_path_1e-16_ohm_m2": 682}, "ground_state": {"method": "r²SCAN", "program": "dft", "energy_above_hull_meV_per_atom": 0, "magnetic_order": "none"}, "notes_on_the_results": {"notes": ["On their own k-mesh, these sums have 0.036 states per eV and atom at the Fermi level.", "In this method it has few carriers, whose number rests on a slight overlap of the bands, so these figures are only rough.", "The remaining notes are on the crystal's structure and ground state.", "Spin–orbit coupling takes the ground state's density of states at the Fermi level from 0.05 to 0.00 per eV per atom."]}, "run_times": {"this_property": ["r²SCAN single point with band energies (14 atoms, 5×5×5 k-mesh, bands at 16 k-points): 48 s on 4 vCPUs (AMD EPYC).", "r²SCAN single point with band energies, 10 runs (14 atoms, 5×5×5 k-mesh): from 23 s (bands at 29 k-points) to 2.7 min (bands at 752 k-points) on 16 vCPUs (AMD EPYC), summing to 13 min.", "BoltzTraP2, band interpolation and Boltzmann transport, 6 runs (14 atoms, 9 bands): from 2 s (16 irreducible k-points) to 14 s (752 irreducible k-points) on 4 vCPUs (AMD EPYC), summing to 27 s.", "Together these used 3.5 vCPU-hours."]}}